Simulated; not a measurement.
{"material": "amorphous Ta₀.₇Zr₀.₃O₂.₃₅ on GaN", "family": "amorphous insulators on GaN and silicon carbide", "design": {"channel": "GaN", "host": "Ta", "guest": "Zr", "share": 0.3, "nitrogen": 0}, "what": "one periodic stack of amorphous Ta₀.₇Zr₀.₃O₂.₃₅ and GaN(0001), with two interfaces", "formula": "Ga120Ta22Zr9H18N120O82", "method": "Quenched from the melt with the learned potential PET-MAD, and partly relaxed in r²SCAN with the channel's inner planes held. The barriers use this stack's line-up, HSE06 edges for the channel, and dielectric-dependent PBE0 edges for the vibrating glass. The channel is two mirrored halves, whose backs are capped with hydrogen and face each other across a gap.", "check_against_measurements": {"summary": "Barriers for holes were compared with 18 photoemission values from three groups, mostly of simple oxides on GaN. A change of insulator within one group's values was 0.63 eV off, against 1.03 eV for predicting no change, but among the metal oxides alone it was hardly better than predicting no change. Barriers for electrons failed the same check (1.6 eV off, no better than no change), and oxynitrides, the interface's own dipole and the other properties are unchecked.", "properties": {"barrier for holes": {"bar": "missed, with an error in a change of 0.63 eV, where 0.5 was allowed and predicting no change gives 1.03", "least_change_taken_as_resolved": "0.65 eV"}}, "failed": {"barrier for electrons": "an error in a change of 1.63 eV, against a bar of 0.50 and 1.60 for predicting no change"}}, "known_limit": "Against 12 measured cases on GaN and SiC, ten of this method's conduction edges were within about 0.8 eV, as often high as low. MgO's was about 3 eV too low, and that of an oxide of Al and Ti 1.5 eV too high. So a change in the barrier for electrons between insulators was no better than predicting none.", "caveats": ["By our own rule, a cell is partly crystallised if its cations' strongest Bragg peak is over half a perfect crystal's. Glassy ones have 0.15 to 0.4 of it, and some lie between.", "The hybrid's gaps of these glasses can miss those of real films by about 2 eV either way. Silica's is 9.9 eV against a measured 8.9 (Afanas'ev and Stesmans, 2000), and MgO's barriers on GaN are 2.3 eV for holes and 0.1 for electrons, against a measured 1.2 and 2.8 (Supardan and colleagues, 2019)."], "against_photoemission": "This very pair wasn't compared. In the check's Ta₂O₅ on GaN, the insulator's conduction edge over the channel's valence edge is 0.78 eV above one group's measured value, and the barrier for holes is 0.44 eV above one group's measured value. This design may miss by another amount.", "quench_ps": 13.8, "partly_crystallised": false, "strongest_bragg_peak_of_the_cations": 0.283, "barriers_ev": {"electrons": 1.412, "holes": 0.975}, "r2scan_gap_at_one_k_point_ev": 2.17, "largest_force_left_ev_angstrom": 0.046, "structure_from_learned_potential": {"lattice_angstrom": [[9.567, 5.524, 0.0], [-9.567, 5.524, 0.0], [0.0, 0.0, 46.274]], "sites_fractional": [["Ga", 0.997, 0.4991, 0.6069], ["Ga", 0.1649, 0.8338, 0.5992], ["Ga", 0.9999, 0.0105, 0.6047], ["Ga", 0.1627, 0.3336, 0.6069], ["Ga", 0.3329, 0.6643, 0.6068], ["Ga", 0.3321, 0.1679, 0.6046], ["Ga", 0.4997, 0.4998, 0.6082], ["Ga", 0.6734, 0.8325, 0.609], ["Ga", 0.5031, 0.999, 0.6075], ["Ga", 0.6654, 0.3325, 0.6059], ["Ga", 0.8327, 0.6636, 0.6053], ["Ga", 0.8325, 0.1682, 0.6057], ["N", 0.166, 0.6672, 0.5922], ["N", 0.3351, 0.9998, 0.5926], ["N", 0.1672, 0.1708, 0.5915], ["N", 0.3328, 0.4974, 0.593], ["N", 0.503, 0.8305, 0.5944], ["N", 0.4993, 0.3343, 0.5927], ["N", 0.6657, 0.6637, 0.5928], ["N", 0.8299, 0.0009, 0.5917], ["N", 0.6652, 0.1657, 0.5918], ["N", 0.8327, 0.4989, 0.5921], ["N", 0.9997, 0.8391, 0.5922], ["N", 0.998, 0.3346, 0.5918], ["Ga", 0.1666, 0.6647, 0.5496], ["Ga", 0.3357, 0.0015, 0.5496], ["Ga", 0.1665, 0.1678, 0.5498], ["Ga", 0.3335, 0.499, 0.5508], ["Ga", 0.5012, 0.8329, 0.5514], ["Ga", 0.5007, 0.3347, 0.5505], ["Ga", 0.6657, 0.6662, 0.5507], ["Ga", 0.8317, 0.9998, 0.5501], ["Ga", 0.667, 0.1667, 0.5502], ["Ga", 0.8334, 0.4994, 0.5502], ["Ga", 0.9984, 0.8342, 0.5494], ["Ga", 0.9997, 0.3331, 0.5502], ["N", 0.0, 0.5, 0.5364], ["N", 0.1667, 0.8333, 0.5364], ["N", 0.0, 0.0, 0.5364], ["N", 0.1667, 0.3333, 0.5364], ["N", 0.3333, 0.6667, 0.5364], ["N", 0.3333, 0.1667, 0.5364], ["N", 0.5, 0.5, 0.5364], ["N", 0.6667, 0.8333, 0.5364], ["N", 0.5, 0.0, 0.5364], ["N", 0.6667, 0.3333, 0.5364], ["N", 0.8333, 0.6667, 0.5364], ["N", 0.8333, 0.1667, 0.5364], ["Ga", 0.0, 0.5, 0.4941], ["Ga", 0.1667, 0.8333, 0.4941], ["Ga", 0.0, 0.0, 0.4941], ["Ga", 0.1667, 0.3333, 0.4941], ["Ga", 0.3333, 0.6667, 0.4941], ["Ga", 0.3333, 0.1667, 0.4941], ["Ga", 0.5, 0.5, 0.4941], ["Ga", 0.6667, 0.8333, 0.4941], ["Ga", 0.5, 0.0, 0.4941], ["Ga", 0.6667, 0.3333, 0.4941], ["Ga", 0.8333, 0.6667, 0.4941], ["Ga", 0.8333, 0.1667, 0.4941], ["N", 0.1667, 0.6667, 0.4802], ["N", 0.3333, 1.0, 0.4802], ["N", 0.1667, 0.1667, 0.4802], ["N", 0.3333, 0.5, 0.4802], ["N", 0.5, 0.8333, 0.4802], ["N", 0.5, 0.3333, 0.4802], ["N", 0.6667, 0.6667, 0.4802], ["N", 0.8333, 1.0, 0.4802], ["N", 0.6667, 0.1667, 0.4802], ["N", 0.8333, 0.5, 0.4802], ["N", 0.0, 0.8333, 0.4802], ["N", 1.0, 0.3333, 0.4802], ["Ga", 0.1667, 0.6667, 0.438], ["Ga", 0.3333, 1.0, 0.438], ["Ga", 0.1667, 0.1667, 0.438], ["Ga", 0.3333, 0.5, 0.438], ["Ga", 0.5, 0.8333, 0.438], ["Ga", 0.5, 0.3333, 0.438], ["Ga", 0.6667, 0.6667, 0.438], ["Ga", 0.8333, 1.0, 0.438], ["Ga", 0.6667, 0.1667, 0.438], ["Ga", 0.8333, 0.5, 0.438], ["Ga", 0.0, 0.8333, 0.438], ["Ga", 1.0, 0.3333, 0.438], ["N", 0.0, 0.5, 0.4241], ["N", 0.1667, 0.8333, 0.4241], ["N", 0.0, 0.0, 0.4241], ["N", 0.1667, 0.3333, 0.4241], ["N", 0.3333, 0.6667, 0.4241], ["N", 0.3333, 0.1667, 0.4241], ["N", 0.5, 0.5, 0.4241], ["N", 0.6667, 0.8333, 0.4241], ["N", 0.5, 0.0, 0.4241], ["N", 0.6667, 0.3333, 0.4241], ["N", 0.8333, 0.6667, 0.4241], ["N", 0.8333, 0.1667, 0.4241], ["Ga", 0.0, 0.5, 0.3818], ["Ga", 0.1667, 0.8333, 0.3818], ["Ga", 0.0, 0.0, 0.3818], ["Ga", 0.1667, 0.3333, 0.3818], ["Ga", 0.3333, 0.6667, 0.3818], ["Ga", 0.3333, 0.1667, 0.3818], ["Ga", 0.5, 0.5, 0.3818], ["Ga", 0.6667, 0.8333, 0.3818], ["Ga", 0.5, 0.0, 0.3818], ["Ga", 0.6667, 0.3333, 0.3818], ["Ga", 0.8333, 0.6667, 0.3818], ["Ga", 0.8333, 0.1667, 0.3818], ["N", 0.1667, 0.6667, 0.368], ["N", 0.3333, 1.0, 0.368], ["N", 0.1667, 0.1667, 0.368], ["N", 0.3333, 0.5, 0.368], ["N", 0.5, 0.8333, 0.368], ["N", 0.5, 0.3333, 0.368], ["N", 0.6667, 0.6667, 0.368], ["N", 0.8333, 1.0, 0.368], ["N", 0.6667, 0.1667, 0.368], ["N", 0.8333, 0.5, 0.368], ["N", 0.0, 0.8333, 0.368], ["N", 1.0, 0.3333, 0.368], ["H", 0.3333, 1.0, 0.346], ["H", 0.1667, 0.1667, 0.346], ["H", 0.3333, 0.5, 0.346], ["H", 0.5, 0.8333, 0.346], ["H", 0.6667, 0.6667, 0.346], ["H", 0.6667, 0.1667, 0.346], ["H", 0.8333, 0.5, 0.346], ["H", 0.0, 0.8333, 0.346], ["H", 1.0, 0.3333, 0.346], ["Ga", 0.9969, 0.5007, 0.9998], ["Ga", 0.163, 0.8353, 0.0006], ["Ga", 0.0012, 0.0017, 0.9995], ["Ga", 0.1666, 0.3333, 0.0001], ["Ga", 0.3271, 0.6662, 0.0011], ["Ga", 0.3299, 0.1682, 0.9993], ["Ga", 0.4956, 0.502, 0.9982], ["Ga", 0.6639, 0.8329, 0.0008], ["Ga", 0.499, 0.0006, 0.0006], ["Ga", 0.662, 0.3343, 0.9981], ["Ga", 0.8294, 0.6641, 0.999], ["Ga", 0.8336, 0.1685, 0.0022], ["N", 0.1616, 0.6682, 0.0143], ["N", 0.3316, 0.0006, 0.0134], ["N", 0.1657, 0.1674, 0.0144], ["N", 0.3324, 0.5026, 0.0142], ["N", 0.4957, 0.8328, 0.014], ["N", 0.4963, 0.3354, 0.0129], ["N", 0.6634, 0.6663, 0.0133], ["N", 0.8337, 0.9997, 0.014], ["N", 0.6648, 0.1695, 0.0139], ["N", 0.8294, 0.4969, 0.0133], ["N", 0.9952, 0.8314, 0.0134], ["N", 0.0005, 0.3365, 0.0135], ["Ga", 0.1659, 0.6668, 0.0563], ["Ga", 0.3332, 0.0003, 0.0559], ["Ga", 0.1669, 0.1667, 0.0561], ["Ga", 0.334, 0.5003, 0.056], ["Ga", 0.4994, 0.8332, 0.0562], ["Ga", 0.4996, 0.3339, 0.0553], ["Ga", 0.666, 0.6661, 0.0556], ["Ga", 0.834, 0.9996, 0.0561], ["Ga", 0.6663, 0.1678, 0.056], ["Ga", 0.8326, 0.4992, 0.0556], ["Ga", 0.999, 0.8328, 0.0558], ["Ga", 0.0009, 0.3344, 0.056], ["N", 0.0, 0.5, 0.07], ["N", 0.1667, 0.8333, 0.07], ["N", 0.0, 0.0, 0.07], ["N", 0.1667, 0.3333, 0.07], ["N", 0.3333, 0.6667, 0.07], ["N", 0.3333, 0.1667, 0.07], ["N", 0.5, 0.5, 0.07], ["N", 0.6667, 0.8333, 0.07], ["N", 0.5, 0.0, 0.07], ["N", 0.6667, 0.3333, 0.07], ["N", 0.8333, 0.6667, 0.07], ["N", 0.8333, 0.1667, 0.07], ["Ga", 0.0, 0.5, 0.1123], ["Ga", 0.1667, 0.8333, 0.1123], ["Ga", 0.0, 0.0, 0.1123], ["Ga", 0.1667, 0.3333, 0.1123], ["Ga", 0.3333, 0.6667, 0.1123], ["Ga", 0.3333, 0.1667, 0.1123], ["Ga", 0.5, 0.5, 0.1123], ["Ga", 0.6667, 0.8333, 0.1123], ["Ga", 0.5, 0.0, 0.1123], ["Ga", 0.6667, 0.3333, 0.1123], ["Ga", 0.8333, 0.6667, 0.1123], ["Ga", 0.8333, 0.1667, 0.1123], ["N", 0.1667, 0.6667, 0.1261], ["N", 0.3333, 1.0, 0.1261], ["N", 0.1667, 0.1667, 0.1261], ["N", 0.3333, 0.5, 0.1261], ["N", 0.5, 0.8333, 0.1261], ["N", 0.5, 0.3333, 0.1261], ["N", 0.6667, 0.6667, 0.1261], ["N", 0.8333, 1.0, 0.1261], ["N", 0.6667, 0.1667, 0.1261], ["N", 0.8333, 0.5, 0.1261], ["N", 0.0, 0.8333, 0.1261], ["N", 1.0, 0.3333, 0.1261], ["Ga", 0.1667, 0.6667, 0.1684], ["Ga", 0.3333, 1.0, 0.1684], ["Ga", 0.1667, 0.1667, 0.1684], ["Ga", 0.3333, 0.5, 0.1684], ["Ga", 0.5, 0.8333, 0.1684], ["Ga", 0.5, 0.3333, 0.1684], ["Ga", 0.6667, 0.6667, 0.1684], ["Ga", 0.8333, 1.0, 0.1684], ["Ga", 0.6667, 0.1667, 0.1684], ["Ga", 0.8333, 0.5, 0.1684], ["Ga", 0.0, 0.8333, 0.1684], ["Ga", 1.0, 0.3333, 0.1684], ["N", 0.0, 0.5, 0.1822], ["N", 0.1667, 0.8333, 0.1822], ["N", 0.0, 0.0, 0.1822], ["N", 0.1667, 0.3333, 0.1822], ["N", 0.3333, 0.6667, 0.1822], ["N", 0.3333, 0.1667, 0.1822], ["N", 0.5, 0.5, 0.1822], ["N", 0.6667, 0.8333, 0.1822], ["N", 0.5, 0.0, 0.1822], ["N", 0.6667, 0.3333, 0.1822], ["N", 0.8333, 0.6667, 0.1822], ["N", 0.8333, 0.1667, 0.1822], ["Ga", 0.0, 0.5, 0.2245], ["Ga", 0.1667, 0.8333, 0.2245], ["Ga", 0.0, 0.0, 0.2245], ["Ga", 0.1667, 0.3333, 0.2245], ["Ga", 0.3333, 0.6667, 0.2245], ["Ga", 0.3333, 0.1667, 0.2245], ["Ga", 0.5, 0.5, 0.2245], ["Ga", 0.6667, 0.8333, 0.2245], ["Ga", 0.5, 0.0, 0.2245], ["Ga", 0.6667, 0.3333, 0.2245], ["Ga", 0.8333, 0.6667, 0.2245], ["Ga", 0.8333, 0.1667, 0.2245], ["N", 0.1667, 0.6667, 0.2383], ["N", 0.3333, 1.0, 0.2383], ["N", 0.1667, 0.1667, 0.2383], ["N", 0.3333, 0.5, 0.2383], ["N", 0.5, 0.8333, 0.2383], ["N", 0.5, 0.3333, 0.2383], ["N", 0.6667, 0.6667, 0.2383], ["N", 0.8333, 1.0, 0.2383], ["N", 0.6667, 0.1667, 0.2383], ["N", 0.8333, 0.5, 0.2383], ["N", 0.0, 0.8333, 0.2383], ["N", 1.0, 0.3333, 0.2383], ["H", 0.3333, 1.0, 0.2604], ["H", 0.1667, 0.1667, 0.2604], ["H", 0.3333, 0.5, 0.2604], ["H", 0.5, 0.8333, 0.2604], ["H", 0.6667, 0.6667, 0.2604], ["H", 0.6667, 0.1667, 0.2604], ["H", 0.8333, 0.5, 0.2604], ["H", 0.0, 0.8333, 0.2604], ["H", 1.0, 0.3333, 0.2604], ["O", 0.82, 0.0254, 0.696], ["Zr", 0.3648, 0.8579, 0.709], ["O", 0.7301, 0.8219, 0.6458], ["Zr", 0.5032, 0.6257, 0.766], ["O", 0.6371, 0.6904, 0.8047], ["Ta", 0.153, 0.5101, 0.6701], ["O", 0.2122, 0.3304, 0.8573], ["O", 0.1967, 0.6501, 0.6992], ["O", 0.8253, 0.1575, 0.9624], ["O", 0.8472, 0.7454, 0.8595], ["O", 0.5058, 0.5031, 0.6484], ["O", 0.5408, 0.4725, 0.769], ["Zr", 0.7028, 0.063, 0.8737], ["O", 0.3197, 0.8592, 0.8576], ["O", 0.3057, 0.1557, 0.6435], ["O", 0.6551, 0.1359, 0.9116], ["Zr", 0.6153, 0.3953, 0.7982], ["Zr", 0.667, 0.1756, 0.667], ["O", 0.1067, 0.3969, 0.9095], ["O", 0.8804, 0.6848, 0.6437], ["O", 0.9687, 0.4874, 0.7333], ["O", 0.6537, 0.827, 0.7508], ["O", 0.2917, 0.6502, 0.9613], ["O", 0.9458, 0.4516, 0.8621], ["O", 0.3527, 0.5285, 0.7991], ["O", 0.214, 0.8029, 0.742], ["O", 0.8431, 0.2111, 0.7602], ["O", 0.5027, 0.3189, 0.9089], ["Ta", 0.7875, 0.8243, 0.8242], ["O", 0.7137, 0.2584, 0.7079], ["O", 0.3114, 0.0023, 0.9154], ["O", 0.5573, 0.6168, 0.715], ["O", 0.6665, 0.32, 0.6449], ["O", 0.1905, 0.3422, 0.9615], ["O", 0.4874, 0.5121, 0.9574], ["Ta", 0.376, 0.7484, 0.8761], ["O", 0.8013, 0.6312, 0.9605], ["O", 0.2789, 0.6634, 0.9106], ["O", 0.2994, 0.628, 0.645], ["O", 0.6036, 0.2596, 0.7606], ["O", 0.6861, 0.6989, 0.9124], ["Ta", 0.8963, 0.8362, 0.6637], ["O", 0.9846, 0.0765, 0.7629], ["O", 0.9348, 0.8533, 0.8011], ["O", 0.9086, 0.1937, 0.867], ["O", 0.0161, 0.5079, 0.6458], ["O", 0.6538, 0.8571, 0.9616], ["Zr", 0.6562, 0.5143, 0.9338], ["O", 0.004, 0.8998, 0.9073], ["Ta", 0.4404, 0.0745, 0.7686], ["O", 0.7922, 0.9938, 0.8093], ["Ta", 0.7942, 0.3295, 0.7438], ["O", 0.7614, 0.4713, 0.8305], ["O", 0.2104, 0.1858, 0.9069], ["O", 0.6295, 0.3311, 0.9583], ["O", 0.2742, 0.0714, 0.76], ["O", 0.1231, 0.3211, 0.6459], ["O", 0.9851, 0.0282, 0.6443], ["Ta", 0.4549, 0.4711, 0.6872], ["O", 0.1609, 0.829, 0.959], ["O", 0.0945, 0.1752, 0.8102], ["O", 0.4684, 0.4216, 0.8444], ["O", 0.0525, 0.6771, 0.9028], ["Ta", 0.0653, 0.3696, 0.8718], ["O", 0.3243, 0.6178, 0.7476], ["O", 0.0088, 0.5276, 0.9591], ["O", 0.0066, 0.3357, 0.6918], ["O", 0.8067, 0.0005, 0.9118], ["O", 0.5275, 0.8371, 0.6954], ["Ta", 0.3866, 0.0318, 0.8354], ["O", 0.8154, 0.4549, 0.7797], ["Ta", 0.362, 0.5116, 0.8379], ["O", 0.5839, 0.0837, 0.8464], ["O", 0.4726, 0.1998, 0.8067], ["Ta", 0.9324, 0.1575, 0.7921], ["Ta", 0.6901, 0.0168, 0.9413], ["O", 0.2224, 0.5587, 0.8551], ["Ta", 0.1665, 0.0316, 0.9313], ["O", 0.0919, 0.5908, 0.7859], ["Ta", 0.1436, 0.6744, 0.9387], ["Ta", 0.6832, 0.8397, 0.7118], ["Zr", 0.1148, 0.0292, 0.7884], ["Ta", 0.9394, 0.4974, 0.8144], ["O", 0.0198, 0.6691, 0.8347], ["O", 0.3947, 0.4802, 0.8984], ["O", 0.8288, 0.1692, 0.6463], ["Zr", 0.3046, 0.4919, 0.9359], ["O", 0.2112, 0.988, 0.8201], ["O", 0.2894, 0.4627, 0.6897], ["O", 0.4831, 0.6963, 0.8512], ["O", 0.3637, 0.0204, 0.6923], ["O", 0.3284, 0.1434, 0.9595], ["O", 0.0955, 0.913, 0.6739], ["Ta", 0.9828, 0.1751, 0.6745], ["Ta", 0.8229, 0.8491, 0.8947], ["O", 0.5379, 0.8799, 0.8947], ["O", 0.4067, 0.2886, 0.6961], ["Ta", 0.2531, 0.0985, 0.6804], ["O", 0.4898, 0.9879, 0.74], ["O", 0.1194, 0.1504, 0.6941], ["Zr", 0.4941, 0.1544, 0.9325], ["O", 0.3762, 0.157, 0.8625], ["O", 0.0411, 0.0127, 0.961], ["O", 0.7569, 0.9077, 0.8604], ["O", 0.9587, 0.3329, 0.8118], ["O", 0.7678, 0.5169, 0.8969], ["Ta", 0.1535, 0.6179, 0.7479], ["O", 0.4176, 0.9521, 0.7983], ["Ta", 0.9187, 0.6094, 0.8725], ["O", 0.5253, 0.0191, 0.9601], ["O", 0.8153, 0.7795, 0.7001], ["O", 0.5193, 0.0128, 0.6464], ["Ta", 0.3665, 0.3049, 0.8812]]}, "structure_after_r2scan": {"lattice_angstrom": [[9.567, 5.524, 0.0], [-9.567, 5.524, 0.0], [0.0, 0.0, 46.274]], "sites_fractional": [["Ga", 0.9991, 0.4998, 0.6073], ["Ga", 0.1665, 0.8342, 0.5997], ["Ga", 0.0017, 0.0103, 0.6049], ["Ga", 0.1648, 0.3343, 0.6069], ["Ga", 0.335, 0.665, 0.6071], ["Ga", 0.3336, 0.1678, 0.6048], ["Ga", 0.5014, 0.5003, 0.6081], ["Ga", 0.6759, 0.8327, 0.6094], ["Ga", 0.5048, 0.9993, 0.608], ["Ga", 0.6671, 0.3335, 0.6064], ["Ga", 0.835, 0.6648, 0.6055], ["Ga", 0.8344, 0.1685, 0.6063], ["N", 0.1677, 0.6675, 0.5924], ["N", 0.337, 0.0001, 0.5927], ["N", 0.1691, 0.1712, 0.5917], ["N", 0.3345, 0.4983, 0.5931], ["N", 0.5053, 0.8313, 0.5947], ["N", 0.5009, 0.3345, 0.5929], ["N", 0.6679, 0.6643, 0.5929], ["N", 0.832, 0.0016, 0.5921], ["N", 0.6673, 0.1667, 0.5922], ["N", 0.8348, 0.4997, 0.5924], ["N", 0.0015, 0.8398, 0.5921], ["N", 0.9996, 0.335, 0.5921], ["Ga", 0.1667, 0.6648, 0.5498], ["Ga", 0.3359, 0.0015, 0.5498], ["Ga", 0.1668, 0.168, 0.5499], ["Ga", 0.3336, 0.4991, 0.5509], ["Ga", 0.5016, 0.8332, 0.5516], ["Ga", 0.501, 0.3348, 0.5506], ["Ga", 0.666, 0.6664, 0.5508], ["Ga", 0.8319, 0.0, 0.5503], ["Ga", 0.6672, 0.1668, 0.5505], ["Ga", 0.8336, 0.4994, 0.5504], ["Ga", 0.9987, 0.8343, 0.5494], ["Ga", 0.9997, 0.3331, 0.5504], ["N", 0.0, 0.5, 0.5364], ["N", 0.1667, 0.8333, 0.5364], ["N", 0.0, 0.0, 0.5364], ["N", 0.1667, 0.3333, 0.5364], ["N", 0.3333, 0.6667, 0.5364], ["N", 0.3333, 0.1667, 0.5364], ["N", 0.5, 0.5, 0.5364], ["N", 0.6667, 0.8333, 0.5364], ["N", 0.5, 0.0, 0.5364], ["N", 0.6667, 0.3333, 0.5364], ["N", 0.8333, 0.6667, 0.5364], ["N", 0.8333, 0.1667, 0.5364], ["Ga", 0.0, 0.5, 0.4941], ["Ga", 0.1667, 0.8333, 0.4941], ["Ga", 0.0, 0.0, 0.4941], ["Ga", 0.1667, 0.3333, 0.4941], ["Ga", 0.3333, 0.6667, 0.4941], ["Ga", 0.3333, 0.1667, 0.4941], ["Ga", 0.5, 0.5, 0.4941], ["Ga", 0.6667, 0.8333, 0.4941], ["Ga", 0.5, 0.0, 0.4941], ["Ga", 0.6667, 0.3333, 0.4941], ["Ga", 0.8333, 0.6667, 0.4941], ["Ga", 0.8333, 0.1667, 0.4941], ["N", 0.1667, 0.6667, 0.4802], ["N", 0.3333, 1.0, 0.4802], ["N", 0.1667, 0.1667, 0.4802], ["N", 0.3333, 0.5, 0.4802], ["N", 0.5, 0.8333, 0.4802], ["N", 0.5, 0.3333, 0.4802], ["N", 0.6667, 0.6667, 0.4802], ["N", 0.8333, 1.0, 0.4802], ["N", 0.6667, 0.1667, 0.4802], ["N", 0.8333, 0.5, 0.4802], ["N", 0.0, 0.8333, 0.4802], ["N", 1.0, 0.3333, 0.4802], ["Ga", 0.1667, 0.6667, 0.438], ["Ga", 0.3333, 1.0, 0.438], ["Ga", 0.1667, 0.1667, 0.438], ["Ga", 0.3333, 0.5, 0.438], ["Ga", 0.5, 0.8333, 0.438], ["Ga", 0.5, 0.3333, 0.438], ["Ga", 0.6667, 0.6667, 0.438], ["Ga", 0.8333, 1.0, 0.438], ["Ga", 0.6667, 0.1667, 0.438], ["Ga", 0.8333, 0.5, 0.438], ["Ga", 0.0, 0.8333, 0.438], ["Ga", 1.0, 0.3333, 0.438], ["N", 0.0, 0.5, 0.4241], ["N", 0.1667, 0.8333, 0.4241], ["N", 0.0, 0.0, 0.4241], ["N", 0.1667, 0.3333, 0.4241], ["N", 0.3333, 0.6667, 0.4241], ["N", 0.3333, 0.1667, 0.4241], ["N", 0.5, 0.5, 0.4241], ["N", 0.6667, 0.8333, 0.4241], ["N", 0.5, 0.0, 0.4241], ["N", 0.6667, 0.3333, 0.4241], ["N", 0.8333, 0.6667, 0.4241], ["N", 0.8333, 0.1667, 0.4241], ["Ga", 0.0, 0.5, 0.3818], ["Ga", 0.1667, 0.8333, 0.3818], ["Ga", 0.0, 0.0, 0.3818], ["Ga", 0.1667, 0.3333, 0.3818], ["Ga", 0.3333, 0.6667, 0.3818], ["Ga", 0.3333, 0.1667, 0.3818], ["Ga", 0.5, 0.5, 0.3818], ["Ga", 0.6667, 0.8333, 0.3818], ["Ga", 0.5, 0.0, 0.3818], ["Ga", 0.6667, 0.3333, 0.3818], ["Ga", 0.8333, 0.6667, 0.3818], ["Ga", 0.8333, 0.1667, 0.3818], ["N", 0.1667, 0.6667, 0.368], ["N", 0.3333, 1.0, 0.368], ["N", 0.1667, 0.1667, 0.368], ["N", 0.3333, 0.5, 0.368], ["N", 0.5, 0.8333, 0.368], ["N", 0.5, 0.3333, 0.368], ["N", 0.6667, 0.6667, 0.368], ["N", 0.8333, 1.0, 0.368], ["N", 0.6667, 0.1667, 0.368], ["N", 0.8333, 0.5, 0.368], ["N", 0.0, 0.8333, 0.368], ["N", 1.0, 0.3333, 0.368], ["H", 0.3333, 1.0, 0.346], ["H", 0.1667, 0.1667, 0.346], ["H", 0.3333, 0.5, 0.346], ["H", 0.5, 0.8333, 0.346], ["H", 0.6667, 0.6667, 0.346], ["H", 0.6667, 0.1667, 0.346], ["H", 0.8333, 0.5, 0.346], ["H", 0.0, 0.8333, 0.346], ["H", 1.0, 0.3333, 0.346], ["Ga", 0.9975, 0.4996, 0.9996], ["Ga", 0.1635, 0.8331, 0.0003], ["Ga", 0.0027, 0.0005, 0.9996], ["Ga", 0.1675, 0.3322, 0.0], ["Ga", 0.3275, 0.6645, 0.001], ["Ga", 0.3312, 0.1671, 0.9994], ["Ga", 0.4967, 0.501, 0.9985], ["Ga", 0.6645, 0.8317, 0.0011], ["Ga", 0.4999, 0.9994, 0.0008], ["Ga", 0.6631, 0.3335, 0.9983], ["Ga", 0.8296, 0.6626, 0.9992], ["Ga", 0.8341, 0.1668, 0.0024], ["N", 0.1622, 0.6668, 0.0143], ["N", 0.332, 0.999, 0.0133], ["N", 0.167, 0.1666, 0.0144], ["N", 0.3332, 0.5014, 0.0142], ["N", 0.496, 0.8315, 0.0141], ["N", 0.4974, 0.3346, 0.013], ["N", 0.6641, 0.6652, 0.0135], ["N", 0.8349, 0.9984, 0.0141], ["N", 0.6657, 0.1685, 0.0139], ["N", 0.8306, 0.496, 0.0134], ["N", 0.9963, 0.83, 0.0134], ["N", 0.0013, 0.3353, 0.0135], ["Ga", 0.1659, 0.6668, 0.0562], ["Ga", 0.3331, 1.0, 0.0558], ["Ga", 0.167, 0.1668, 0.056], ["Ga", 0.334, 0.5002, 0.056], ["Ga", 0.4992, 0.833, 0.0562], ["Ga", 0.4997, 0.3338, 0.0553], ["Ga", 0.6661, 0.6659, 0.0557], ["Ga", 0.8341, 0.9994, 0.0562], ["Ga", 0.6663, 0.1677, 0.056], ["Ga", 0.8328, 0.4991, 0.0556], ["Ga", 0.9991, 0.8326, 0.0557], ["Ga", 0.001, 0.3345, 0.0559], ["N", 0.0, 0.5, 0.07], ["N", 0.1667, 0.8333, 0.07], ["N", 0.0, 0.0, 0.07], ["N", 0.1667, 0.3333, 0.07], ["N", 0.3333, 0.6667, 0.07], ["N", 0.3333, 0.1667, 0.07], ["N", 0.5, 0.5, 0.07], ["N", 0.6667, 0.8333, 0.07], ["N", 0.5, 0.0, 0.07], ["N", 0.6667, 0.3333, 0.07], ["N", 0.8333, 0.6667, 0.07], ["N", 0.8333, 0.1667, 0.07], ["Ga", 0.0, 0.5, 0.1123], ["Ga", 0.1667, 0.8333, 0.1123], ["Ga", 0.0, 0.0, 0.1123], ["Ga", 0.1667, 0.3333, 0.1123], ["Ga", 0.3333, 0.6667, 0.1123], ["Ga", 0.3333, 0.1667, 0.1123], ["Ga", 0.5, 0.5, 0.1123], ["Ga", 0.6667, 0.8333, 0.1123], ["Ga", 0.5, 0.0, 0.1123], ["Ga", 0.6667, 0.3333, 0.1123], ["Ga", 0.8333, 0.6667, 0.1123], ["Ga", 0.8333, 0.1667, 0.1123], ["N", 0.1667, 0.6667, 0.1261], ["N", 0.3333, 1.0, 0.1261], ["N", 0.1667, 0.1667, 0.1261], ["N", 0.3333, 0.5, 0.1261], ["N", 0.5, 0.8333, 0.1261], ["N", 0.5, 0.3333, 0.1261], ["N", 0.6667, 0.6667, 0.1261], ["N", 0.8333, 1.0, 0.1261], ["N", 0.6667, 0.1667, 0.1261], ["N", 0.8333, 0.5, 0.1261], ["N", 0.0, 0.8333, 0.1261], ["N", 1.0, 0.3333, 0.1261], ["Ga", 0.1667, 0.6667, 0.1684], ["Ga", 0.3333, 1.0, 0.1684], ["Ga", 0.1667, 0.1667, 0.1684], ["Ga", 0.3333, 0.5, 0.1684], ["Ga", 0.5, 0.8333, 0.1684], ["Ga", 0.5, 0.3333, 0.1684], ["Ga", 0.6667, 0.6667, 0.1684], ["Ga", 0.8333, 1.0, 0.1684], ["Ga", 0.6667, 0.1667, 0.1684], ["Ga", 0.8333, 0.5, 0.1684], ["Ga", 0.0, 0.8333, 0.1684], ["Ga", 1.0, 0.3333, 0.1684], ["N", 0.0, 0.5, 0.1822], ["N", 0.1667, 0.8333, 0.1822], ["N", 0.0, 0.0, 0.1822], ["N", 0.1667, 0.3333, 0.1822], ["N", 0.3333, 0.6667, 0.1822], ["N", 0.3333, 0.1667, 0.1822], ["N", 0.5, 0.5, 0.1822], ["N", 0.6667, 0.8333, 0.1822], ["N", 0.5, 0.0, 0.1822], ["N", 0.6667, 0.3333, 0.1822], ["N", 0.8333, 0.6667, 0.1822], ["N", 0.8333, 0.1667, 0.1822], ["Ga", 0.0, 0.5, 0.2245], ["Ga", 0.1667, 0.8333, 0.2245], ["Ga", 0.0, 0.0, 0.2245], ["Ga", 0.1667, 0.3333, 0.2245], ["Ga", 0.3333, 0.6667, 0.2245], ["Ga", 0.3333, 0.1667, 0.2245], ["Ga", 0.5, 0.5, 0.2245], ["Ga", 0.6667, 0.8333, 0.2245], ["Ga", 0.5, 0.0, 0.2245], ["Ga", 0.6667, 0.3333, 0.2245], ["Ga", 0.8333, 0.6667, 0.2245], ["Ga", 0.8333, 0.1667, 0.2245], ["N", 0.1667, 0.6667, 0.2383], ["N", 0.3333, 1.0, 0.2383], ["N", 0.1667, 0.1667, 0.2383], ["N", 0.3333, 0.5, 0.2383], ["N", 0.5, 0.8333, 0.2383], ["N", 0.5, 0.3333, 0.2383], ["N", 0.6667, 0.6667, 0.2383], ["N", 0.8333, 1.0, 0.2383], ["N", 0.6667, 0.1667, 0.2383], ["N", 0.8333, 0.5, 0.2383], ["N", 0.0, 0.8333, 0.2383], ["N", 1.0, 0.3333, 0.2383], ["H", 0.3333, 1.0, 0.2604], ["H", 0.1667, 0.1667, 0.2604], ["H", 0.3333, 0.5, 0.2604], ["H", 0.5, 0.8333, 0.2604], ["H", 0.6667, 0.6667, 0.2604], ["H", 0.6667, 0.1667, 0.2604], ["H", 0.8333, 0.5, 0.2604], ["H", 0.0, 0.8333, 0.2604], ["H", 1.0, 0.3333, 0.2604], ["O", 0.8339, 0.0192, 0.6959], ["Zr", 0.3753, 0.8601, 0.7091], ["O", 0.7357, 0.8231, 0.6462], ["Zr", 0.5151, 0.6226, 0.7663], ["O", 0.6476, 0.6954, 0.8047], ["Ta", 0.1583, 0.5106, 0.6702], ["O", 0.2241, 0.3298, 0.8575], ["O", 0.2051, 0.6494, 0.7], ["O", 0.8253, 0.1498, 0.9628], ["O", 0.854, 0.7438, 0.8594], ["O", 0.5094, 0.5039, 0.6481], ["O", 0.5604, 0.475, 0.7702], ["Zr", 0.7118, 0.0621, 0.8745], ["O", 0.3325, 0.8612, 0.8582], ["O", 0.3104, 0.1516, 0.6438], ["O", 0.6597, 0.1325, 0.9121], ["Zr", 0.6342, 0.3969, 0.7993], ["Zr", 0.6712, 0.1779, 0.6672], ["O", 0.1143, 0.3997, 0.9087], ["O", 0.8887, 0.6886, 0.6436], ["O", 0.9769, 0.4913, 0.7341], ["O", 0.6645, 0.8252, 0.7508], ["O", 0.2907, 0.6438, 0.9614], ["O", 0.955, 0.4486, 0.8617], ["O", 0.3661, 0.5254, 0.7992], ["O", 0.2294, 0.8037, 0.7432], ["O", 0.8651, 0.2172, 0.7612], ["O", 0.5079, 0.3163, 0.9095], ["Ta", 0.7986, 0.8268, 0.8243], ["O", 0.7259, 0.2498, 0.7086], ["O", 0.316, 0.9988, 0.9164], ["O", 0.5635, 0.6141, 0.7154], ["O", 0.671, 0.3239, 0.6456], ["O", 0.1927, 0.3403, 0.9614], ["O", 0.4891, 0.5098, 0.9578], ["Ta", 0.3854, 0.7473, 0.8765], ["O", 0.8003, 0.6272, 0.9608], ["O", 0.2849, 0.6651, 0.9108], ["O", 0.305, 0.6324, 0.6455], ["O", 0.6201, 0.2613, 0.7612], ["O", 0.6941, 0.6991, 0.9127], ["Ta", 0.9022, 0.8373, 0.6641], ["O", 0.0013, 0.076, 0.7633], ["O", 0.9453, 0.8508, 0.8017], ["O", 0.9176, 0.1901, 0.8685], ["O", 0.0202, 0.5084, 0.6463], ["O", 0.652, 0.85, 0.9619], ["Zr", 0.6568, 0.5126, 0.9337], ["O", 0.0116, 0.8992, 0.9074], ["Ta", 0.4567, 0.0759, 0.7691], ["O", 0.8094, 0.9999, 0.8096], ["Ta", 0.8086, 0.3283, 0.7442], ["O", 0.7803, 0.4792, 0.8323], ["O", 0.2169, 0.1856, 0.9072], ["O", 0.6327, 0.3288, 0.9586], ["O", 0.2913, 0.0731, 0.7603], ["O", 0.1298, 0.3239, 0.6461], ["O", 0.992, 0.0301, 0.6446], ["Ta", 0.4607, 0.4716, 0.6869], ["O", 0.1609, 0.8228, 0.9588], ["O", 0.113, 0.171, 0.8108], ["O", 0.4807, 0.4226, 0.8456], ["O", 0.0478, 0.6663, 0.9023], ["Ta", 0.0745, 0.3669, 0.871], ["O", 0.3347, 0.6136, 0.7481], ["O", 0.0102, 0.5237, 0.9591], ["O", 0.0142, 0.3363, 0.6923], ["O", 0.8122, 0.9966, 0.9126], ["O", 0.5359, 0.836, 0.6955], ["Ta", 0.3992, 0.0326, 0.8358], ["O", 0.8314, 0.4473, 0.782], ["Ta", 0.3749, 0.5123, 0.8381], ["O", 0.5961, 0.0868, 0.847], ["O", 0.4886, 0.2021, 0.8074], ["Ta", 0.9539, 0.1605, 0.7928], ["Ta", 0.6913, 0.0098, 0.9415], ["O", 0.2343, 0.5584, 0.8552], ["Ta", 0.1719, 0.0308, 0.9315], ["O", 0.1097, 0.5885, 0.7862], ["Ta", 0.1421, 0.6692, 0.9379], ["Ta", 0.6901, 0.8345, 0.7118], ["Zr", 0.1273, 0.0239, 0.7882], ["Ta", 0.9625, 0.4996, 0.8152], ["O", 0.0366, 0.6699, 0.835], ["O", 0.4042, 0.4798, 0.899], ["O", 0.8326, 0.1699, 0.6469], ["Zr", 0.3074, 0.4899, 0.9359], ["O", 0.2235, 0.9848, 0.8202], ["O", 0.2958, 0.4639, 0.6898], ["O", 0.4946, 0.6962, 0.8519], ["O", 0.3719, 0.0233, 0.6933], ["O", 0.3334, 0.1431, 0.9598], ["O", 0.0999, 0.9148, 0.6757], ["Ta", 0.9902, 0.1753, 0.6747], ["Ta", 0.831, 0.8484, 0.8948], ["O", 0.5461, 0.8778, 0.8958], ["O", 0.4144, 0.2904, 0.6963], ["Ta", 0.2605, 0.0998, 0.681], ["O", 0.5024, 0.9882, 0.7399], ["O", 0.1303, 0.157, 0.6944], ["Zr", 0.4997, 0.1521, 0.9328], ["O", 0.386, 0.1557, 0.8629], ["O", 0.0464, 0.0101, 0.9613], ["O", 0.7667, 0.9087, 0.8606], ["O", 0.9887, 0.3363, 0.8144], ["O", 0.7683, 0.5128, 0.8966], ["Ta", 0.1667, 0.6174, 0.7476], ["O", 0.4348, 0.9546, 0.7988], ["Ta", 0.9145, 0.6, 0.871], ["O", 0.5275, 0.015, 0.9605], ["O", 0.82, 0.7711, 0.7002], ["O", 0.5227, 0.0136, 0.647], ["Ta", 0.374, 0.3033, 0.8816]]}, "definitions": "The barrier for holes is the channel's valence edge less the insulator's, and that for electrons is the insulator's conduction edge less the channel's. By our own rule, the glass's valence edge passes over one filled level for every 20 anions, which in oxides usually puts it 0.2 to 0.7 eV under the highest, and with nitrogen can put it further. Its conduction edge passes over up to as many empty levels that are spread over fewer than ten atoms.", "run_times": ["r²SCAN and HSE06 on the channel's crystal (4 atoms): 11 s on 16 vCPUs (Intel Xeon).", "melt, quench and vibrations of the glass with PET-MAD, 6 runs (97 atoms): 1,960 to 2,048 s each on 4 vCPUs (AMD EPYC).", "r²SCAN relaxation of the glass in the DFT code, 6 runs (97 atoms): 258 to 1,275 s each on 16 vCPUs (AMD EPYC, Intel Xeon).", "levels of the glass in the DFT code, once with HSE06 and twice with dielectric-dependent PBE0, 6 runs (97 atoms): 197 to 772 s each on 16 vCPUs (AMD EPYC, Intel Xeon).", "melt and quench of the insulator on the channel with PET-MAD, 10 runs (281 atoms): 1,054 to 2,757 s each on 16 vCPUs (AMD EPYC, Intel Xeon).", "r²SCAN relaxation of the stack in the DFT code, 10 runs (371 atoms): 693 to 1,557 s each on 16 vCPUs (Intel Xeon)."]}